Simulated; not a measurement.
{"formula": "CaZnOSe", "space_group": "Cmc2_1", "property": "band gap under pressure", "method": {"name": "r²SCAN, from cells of slightly less and more volume with the shape and atoms relaxed, at 0 K", "program": "dft", "known_error": "In our tests of r²SCAN on nine mostly stiff crystals without moments, the gap's dE/d ln V was on average 1.0 eV from the measured one and its dE/dP 7 meV per GPa, though a soft crystal's error per GPa can be many times that."}, "notes": ["The remaining notes are on the crystal's structure and ground state.", "The gap in r²SCAN is typically 20 to 30% too narrow, by our tests."], "values": {"gap_slope_with_pressure_meV_per_GPa": 61.6, "gap_slope_with_log_volume_eV": -4.26, "least_direct_gap_slope_with_log_volume_eV": -4.26, "hydrostatic_bulk_modulus_GPa": 69.2}, "structure": {"cell": {"a": 3.873, "b": 13.333, "c": 5.888}, "sites": [["Ca", "4a", 0, 0.1541, 0], ["Zn", "4a", 0, 0.442, 0.1115], ["O", "4a", 0, 0.4338, 0.4462], ["Se", "4a", 0, 0.1639, 0.4966]], "relaxed_in": "r²SCAN", "starting_structure": "a calculated one from the Open Quantum Materials Database"}, "ground_state": {"method": "r²SCAN", "program": "dft", "energy_above_hull_meV_per_atom": 36, "band_gap_eV": 2.67, "magnetic_order": "none"}, "notes_on_the_results": {"notes": ["With 2% less and more volume (steps of 0.02 in ln V), and the shape and atoms relaxed, the pressure changes by +1.45 and −1.31 GPa, which is a bulk modulus of 69.2 GPa. Each 1% of volume changes a by 0.29%, b by 0.41% and c by 0.30%.", "The r²SCAN gap changes by +86 meV when squeezed and by −84 meV when stretched, so dE/d ln V is −4.26 eV and dE/dP is 61.6 meV per GPa.", "The gap stays direct, so the least direct gap has nearly the same slope."]}, "run_times": {"this_property": ["r²SCAN relaxation in a fixed cell, 6 runs (8 atoms, 320 k-points): from 12 s (5 steps) to 37 s (6 steps) on 16 vCPUs, summing to 2.3 min.", "r²SCAN single point with band energies, 3 runs (8 atoms, bands at 49 k-points): from 24 s to 30 s (both of those: 60 k-points) on 4 vCPUs (Intel Xeon), summing to 84 s.", "Together these used 43 vCPU-minutes."]}}